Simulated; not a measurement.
{"formula": "Sr4PbO6", "space_group": "R-3c", "property": "band gap", "method": {"name": "HSE06, without phonons or spin–orbit coupling, but for the values that name the coupling", "program": "dft", "known_error": "In our tests on 150 semiconductors to which it gave 1 to 4 eV, HSE06 missed the measured gap by 0.3 eV on average, and was up to about 1 eV too narrow in ionic ones."}, "notes": ["The change that spin–orbit coupling makes to the gap is from HSE06 made self-consistent with it.", "Coordinates of k are in the reciprocal axes of the conventional cell."], "values": {"band_gap_eV": 3.45, "gap_type": "indirect", "valence_top_at": "zone-boundary point k = (0.5, 0.5, 0)", "conduction_bottom_at": "Γ", "least_direct_gap_eV": 3.68, "least_direct_gap_at": "Γ", "band_gap_with_spin_orbit_eV": 3.45, "least_direct_gap_with_spin_orbit_eV": 3.67}, "structure": {"cell": {"a": 10.036, "c": 12.142}, "sites": [["Sr", "6a", 0, 0, 0.25], ["Sr", "18e", 0.3586, 0, 0.25], ["Pb", "6b", 0, 0, 0], ["O", "36f", 0.0304, 0.1912, 0.3944]], "relaxed_in": "r²SCAN", "starting_structure": "a calculated one from the Alexandria database"}, "ground_state": {"method": "r²SCAN", "program": "dft", "energy_above_hull_meV_per_atom": 36, "band_gap_eV": 2.6, "band_gap_with_spin_orbit_eV": 2.61, "magnetic_order": "none"}, "run_times": {"this_property": ["HSE06 single point with band energies, 2 runs (22 atoms, bands at 1 k-point): 18 s (3×3×3 k-mesh) and 30 s (32 k-points) on 16 vCPUs (Intel Xeon).", "HSE06+SOC single point with band energies (22 atoms, 3×3×3 k-mesh, bands at 1 k-point): 76 s on 32 vCPUs (AMD EPYC).", "Together these used 53 vCPU-minutes."]}}